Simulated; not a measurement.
{"material": "K(110) on HfO₂(110) (polar orthorhombic hafnia structure)", "family": "metal films on oxides and halides", "design": {"metal": "K(110)", "substrate": "o-HfO2(110)"}, "interface": "K(110) on HfO₂(110) (polar orthorhombic hafnia structure)", "metal_structure": "bcc", "model": "A clean film on a clean face, at 0 K. It is strained to a common cell with at least six of its atoms to a layer, and never to a smaller one or a multiple of that, even where the two lattices match, so it usually meets the face at many different sites. The work of adhesion is the work to part them, or twice the metal's surface energy if that is less. The contact angle follows from it by the Young–Dupré equation.", "method": "r²SCAN+rVV10 with PAW at 450 eV, in the DFT code. The learned potential PET-MAD searched for the face's reconstruction and the film's placing, and DFT relaxed the lowest that it found, with the ceramic's lower half held and the film's outer layers rigid. There is no dipole correction. Each material's crystal and surface energy, and an insulator's band edges, were calculated once beforehand, and aren't among this design's timed runs.", "check_against_measurements": {"summary": "The work of adhesion was compared with published wetting, mostly read at second hand (Harding 1970, Ogino 1973, Li 1992, Gladkikh 2015, and others). Nearly all is of liquid drops, whose works were divided by 0.78, the median ratio of the liquids' measured tensions to the calculated surface energies. On 46 pairs, changes were 0.73 J/m² off, against 0.84 for predicting none, but changes of substrate alone were no better than predicting none, and Fe, Co and Ni on silica came out about 1 J/m² too low. So the least change is supported only for a change of metal. A single contact angle, fitted to all pairs, does better, at 0.60. Pairs that reacted in the laboratory were left out, though some are allowed here, such as Ti on MgO. The angle was not scored, and the height and the barrier are unchecked. Three pairs that were found later, on Y₂O₃ and BaTiO₃, were missed by 0.4 to 0.6 J/m², and leave those figures nearly as they are. Only 16 of the listed crystals were compared, so the rest are unchecked, as are films of Sb, Bi and compounds.", "properties": {"work of adhesion": {"bar": "missed, with an error in a change of 0.73 J/m² where at most 0.45 was allowed, and 73% of signs right where 80% were needed", "least_change_taken_as_resolved": "0.8 J/m²"}}, "failed": {"a work of adhesion's change between two substrates": "an error in a change of 0.68 J/m², against a bar of 0.45 and 0.60 for predicting no change"}}, "known_limit": "The work to part is the strained film's, while the metal's surface energy is the unstrained one. The contact angle, the cap on the work of adhesion and any interface energy therefore mix the two, and may be biased where the strain changes the film's area by over 5%, as it does in this cell. The size of that bias wasn't calculated.", "caution": "Some of these results are doubtful; see the notes after them.", "work_of_adhesion_J_per_m2": 0.26, "work_to_part_J_per_m2": 0.74, "work_to_part_before_sides_relax_J_per_m2": 1.02, "work_to_part_by_PET_MAD_J_per_m2": 0.7, "given_back_as_sides_relax_J_per_m2": {"film": 0.17, "ceramic": 0.1}, "contact_angle_degrees": 0, "metal_surface_energy_J_per_m2": 0.13, "ceramic_surface_energy_mean_of_both_faces_J_per_m2": 2.02, "first_layer_above_highest_ceramic_atom_angstrom": 2.1, "first_layer_to_nearest_ceramic_atom": {"K–O": {"least_angstrom": 2.55, "mean_angstrom": 2.57, "film_atoms": 6, "film_atoms_near_the_least": 6, "near_means_within_angstrom": 0.35}, "K–Hf": {"least_angstrom": 3.77, "mean_angstrom": 3.8, "film_atoms": 6, "film_atoms_near_the_least": 6, "near_means_within_angstrom": 0.35}}, "in_the_top_angstrom_of_a_cell_of_the_bare_face": "4 O and 2 Hf", "area_angstrom2": 109.7, "film_principal_strains": [-0.0333, -0.0484], "angle_as_laid_between_film_shortest_in_plane_bond_and_face_shortest_repeat_degrees": 16.0, "k_mesh": [3, 2, 1], "electron_barrier_with_HSE06_edges_eV": 1.58, "ceramic_HSE06_gap_on_its_mesh_eV": 6.14, "barrier_range_over_the_middle_atoms_eV": 0.26, "barrier_definition": "The bulk's HSE06 conduction edge, lined up on the electrostatic potential at the slab's middle atoms, less the slab's r²SCAN+rVV10 Fermi level. The range is the span of those atoms' line-ups. That span is between single sites of a thin, relaxed slab, and isn't the mean's error. In 173 test designs the innermost atoms alone moved the mean by at most about 0.25 eV.", "bulk_HSE06_and_r2SCAN_edges_seconds_on_16_CPUs": 103, "crystals": ["HfO₂ is indexed in Pca21, with a = 5.230 Å, b = 5.018 Å, c = 5.045 Å, as DFT relaxed it. It started from the Materials Project's entry mp-685097, which PET-MAD relaxed first."], "structure_relaxed_by_PET_MAD": {"cell_angstrom": [[-7.248, 5.045, 0.0], [-7.248, -10.09, 0.0], [0.0, 0.0, 34.309]], "elements": ["O", "O", "O", "O", "O", "O", "O", "O", "O", "Hf", "Hf", "Hf", "Hf", "Hf", "Hf", "O", "O", "O", "O", "O", "O", "Hf", "Hf", "Hf", "Hf", "Hf", "Hf", "O", "O", "O", "O", "O", "O", "O", "O", "O", "O", "O", "O", "O", "O", "O", "O", "O", "O", "Hf", "Hf", "Hf", "Hf", "Hf", "Hf", "O", "O", "O", "O", "O", "O", "Hf", "Hf", "Hf", "Hf", "Hf", "Hf", "O", "O", "O", "O", "O", "O", "O", "O", "O", "O", "O", "O", "O", "O", "O", "O", "O", "O", "Hf", "Hf", "Hf", "Hf", "Hf", "Hf", "O", "O", "O", "O", "O", "O", "Hf", "Hf", "Hf", "Hf", "Hf", "Hf", "O", "O", "O", "O", "O", "O", "O", "O", "O", "K", "K", "K", "K", "K", "K", "K", "K", "K", "K", "K", "K", "K", "K", "K", "K", "K", "K", "K", "K", "K", "K", "K", "K"], "positions_angstrom": [[-9.702, -3.844, 5.5], [-2.454, 1.201, 5.5], [-9.702, 1.201, 5.5], [-6.848, -6.695, 5.515], [-6.848, 3.395, 5.515], [-6.848, -1.65, 5.515], [-9.609, -1.231, 5.672], [-9.609, -6.276, 5.672], [-2.361, -1.231, 5.672], [-11.287, -5.038, 5.947], [-4.039, 0.007, 5.947], [-4.039, -5.038, 5.947], [-7.954, -5.118, 5.973], [-0.706, -0.073, 5.973], [-7.954, -0.073, 5.973], [-13.192, -4.218, 6.04], [-5.944, 0.827, 6.04], [-5.944, -4.218, 6.04], [-11.689, -1.812, 6.796], [-11.689, -6.856, 6.796], [-4.441, -1.812, 6.796], [-9.733, -2.536, 7.228], [-9.733, -7.581, 7.228], [-2.484, -2.536, 7.228], [-6.286, -7.548, 7.247], [-6.286, 2.542, 7.247], [-6.286, -2.503, 7.247], [-8.044, -3.778, 7.596], [-8.044, -8.823, 7.596], [-8.044, 1.267, 7.596], [-10.879, -4.327, 7.706], [-3.631, 0.718, 7.706], [-3.631, -4.327, 7.706], [-8.005, -1.235, 7.702], [-8.005, -6.28, 7.702], [-8.005, 3.81, 7.702], [-13.146, -3.79, 9.059], [-5.897, 1.255, 9.059], [-5.897, -3.79, 9.059], [-10.331, -1.828, 9.101], [-10.331, -6.873, 9.101], [-3.083, -1.828, 9.101], [-5.81, -6.303, 9.154], [-5.81, 3.787, 9.154], [-5.81, -1.258, 9.154], [-7.61, -5.029, 9.394], [-0.362, 0.016, 9.394], [-7.61, 0.016, 9.394], [-11.4, -5.066, 9.566], [-4.152, -0.022, 9.566], [-4.152, -5.066, 9.566], [-9.432, -4.352, 9.977], [-2.184, 0.693, 9.977], [-9.432, 0.693, 9.977], [-7.919, -1.812, 10.464], [-7.92, -6.856, 10.465], [-7.918, 3.235, 10.469], [-5.965, -7.585, 10.807], [-5.964, 2.504, 10.806], [-5.964, -2.539, 10.806], [-9.753, -2.52, 10.959], [-9.755, -7.565, 10.959], [-2.504, -2.52, 10.961], [-11.567, -3.8, 11.268], [-4.317, 1.245, 11.268], [-4.317, -3.799, 11.268], [-7.036, -9.376, 11.318], [-7.035, 0.714, 11.316], [-7.036, -4.33, 11.316], [-11.479, -1.28, 11.346], [-11.479, -6.324, 11.347], [-4.226, -1.279, 11.348], [-9.384, -3.783, 12.682], [-2.134, 1.26, 12.686], [-9.377, 1.262, 12.685], [-6.49, -6.848, 12.722], [-6.482, 3.24, 12.728], [-6.481, -1.8, 12.722], [-9.335, -1.271, 12.781], [-9.342, -6.318, 12.782], [-2.086, -1.273, 12.791], [-11.083, -5.043, 13.08], [-3.832, -0.003, 13.08], [-3.832, -5.046, 13.077], [-7.635, -5.083, 13.11], [-0.38, -0.037, 13.117], [-7.629, -0.037, 13.116], [-12.899, -4.371, 13.696], [-5.647, 0.672, 13.692], [-5.651, -4.38, 13.69], [-11.418, -1.735, 14.389], [-11.415, -6.775, 14.406], [-4.167, -1.737, 14.4], [-9.434, -2.607, 14.386], [-9.436, -7.656, 14.385], [-2.181, -2.616, 14.391], [-6.103, -7.582, 14.5], [-6.091, 2.502, 14.501], [-6.102, -2.55, 14.493], [-7.767, -3.793, 14.712], [-7.768, -8.837, 14.718], [-7.76, 1.252, 14.723], [-10.422, -4.268, 14.924], [-3.185, 0.781, 14.932], [-3.172, -4.276, 14.922], [-7.758, -1.367, 14.924], [-7.77, -6.411, 14.926], [-7.752, 3.678, 14.933], [-4.466, -0.277, 16.901], [-8.166, 0.072, 16.999], [-8.192, -4.957, 16.99], [-8.174, -10.011, 16.997], [-4.494, -5.169, 16.938], [-11.769, -4.993, 16.974], [-2.495, -0.262, 21.313], [-6.049, 2.356, 20.594], [-6.24, -2.625, 20.667], [-6.409, -7.494, 20.699], [-9.83, -0.047, 21.381], [-10.09, -4.924, 21.388], [-3.564, -1.98, 25.06], [-7.188, 0.542, 25.06], [-8.396, -3.662, 25.06], [-9.604, -7.866, 25.06], [-4.772, -6.184, 25.06], [-13.228, -5.343, 25.06], [-1.148, -1.139, 28.809], [-4.772, 1.383, 28.809], [-5.98, -2.821, 28.809], [-7.188, -7.025, 28.809], [-9.604, -0.298, 28.809], [-10.812, -4.502, 28.809]]}, "structure_relaxed_by_DFT": {"cell_angstrom": [[-7.248, 5.045, 0.0], [-7.248, -10.09, 0.0], [0.0, 0.0, 34.309]], "elements": ["O", "O", "O", "O", "O", "O", "O", "O", "O", "Hf", "Hf", "Hf", "Hf", "Hf", "Hf", "O", "O", "O", "O", "O", "O", "Hf", "Hf", "Hf", "Hf", "Hf", "Hf", "O", "O", "O", "O", "O", "O", "O", "O", "O", "O", "O", "O", "O", "O", "O", "O", "O", "O", "Hf", "Hf", "Hf", "Hf", "Hf", "Hf", "O", "O", "O", "O", "O", "O", "Hf", "Hf", "Hf", "Hf", "Hf", "Hf", "O", "O", "O", "O", "O", "O", "O", "O", "O", "O", "O", "O", "O", "O", "O", "O", "O", "O", "Hf", "Hf", "Hf", "Hf", "Hf", "Hf", "O", "O", "O", "O", "O", "O", "Hf", "Hf", "Hf", "Hf", "Hf", "Hf", "O", "O", "O", "O", "O", "O", "O", "O", "O", "K", "K", "K", "K", "K", "K", "K", "K", "K", "K", "K", "K", "K", "K", "K", "K", "K", "K", "K", "K", "K", "K", "K", "K"], "positions_angstrom": [[-9.702, -3.844, 5.5], [-2.454, 1.201, 5.5], [-9.702, 1.201, 5.5], [-6.848, -6.695, 5.515], [-6.848, 3.395, 5.515], [-6.848, -1.65, 5.515], [-9.609, -1.231, 5.672], [-9.609, -6.276, 5.672], [-2.361, -1.231, 5.672], [-11.287, -5.038, 5.947], [-4.039, 0.007, 5.947], [-4.039, -5.038, 5.947], [-7.954, -5.118, 5.973], [-0.706, -0.073, 5.973], [-7.954, -0.073, 5.973], [-13.192, -4.218, 6.04], [-5.944, 0.827, 6.04], [-5.944, -4.218, 6.04], [-11.689, -1.812, 6.796], [-11.689, -6.856, 6.796], [-4.441, -1.812, 6.796], [-9.733, -2.536, 7.228], [-9.733, -7.581, 7.228], [-2.484, -2.536, 7.228], [-6.286, -7.548, 7.247], [-6.286, 2.542, 7.247], [-6.286, -2.503, 7.247], [-8.044, -3.778, 7.596], [-8.044, -8.823, 7.596], [-8.044, 1.267, 7.596], [-10.879, -4.327, 7.706], [-3.631, 0.718, 7.706], [-3.631, -4.327, 7.706], [-8.005, -1.235, 7.702], [-8.005, -6.28, 7.702], [-8.005, 3.81, 7.702], [-13.146, -3.79, 9.059], [-5.897, 1.255, 9.059], [-5.897, -3.79, 9.059], [-10.331, -1.828, 9.101], [-10.331, -6.873, 9.101], [-3.083, -1.828, 9.101], [-5.81, -6.303, 9.154], [-5.81, 3.787, 9.154], [-5.81, -1.258, 9.154], [-7.61, -5.029, 9.394], [-0.362, 0.016, 9.394], [-7.61, 0.016, 9.394], [-11.4, -5.066, 9.566], [-4.152, -0.022, 9.566], [-4.152, -5.066, 9.566], [-9.432, -4.352, 9.977], [-2.184, 0.693, 9.977], [-9.432, 0.693, 9.977], [-7.924, -1.829, 10.415], [-7.924, -6.874, 10.414], [-7.924, 3.216, 10.415], [-5.972, -7.579, 10.841], [-5.972, 2.512, 10.843], [-5.972, -2.534, 10.841], [-9.751, -2.514, 10.985], [-9.751, -7.559, 10.984], [-2.503, -2.515, 10.984], [-11.569, -3.791, 11.239], [-4.321, 1.254, 11.239], [-4.321, -3.791, 11.239], [-7.027, -9.394, 11.291], [-7.028, 0.697, 11.291], [-7.029, -4.346, 11.291], [-11.462, -1.273, 11.315], [-11.463, -6.317, 11.315], [-4.214, -1.273, 11.315], [-9.384, -3.78, 12.665], [-2.133, 1.266, 12.663], [-9.382, 1.265, 12.664], [-6.466, -6.836, 12.703], [-6.465, 3.251, 12.707], [-6.464, -1.791, 12.704], [-9.312, -1.273, 12.753], [-9.313, -6.318, 12.752], [-2.066, -1.274, 12.752], [-11.087, -5.061, 13.092], [-3.838, -0.016, 13.09], [-3.838, -5.06, 13.091], [-7.627, -5.09, 13.13], [-0.377, -0.047, 13.132], [-7.624, -0.045, 13.132], [-12.9, -4.376, 13.681], [-5.651, 0.67, 13.683], [-5.653, -4.378, 13.679], [-11.408, -1.768, 14.274], [-11.406, -6.814, 14.272], [-4.16, -1.767, 14.28], [-9.446, -2.609, 14.395], [-9.446, -7.656, 14.393], [-2.197, -2.611, 14.393], [-6.102, -7.608, 14.534], [-6.099, 2.482, 14.541], [-6.101, -2.566, 14.535], [-7.771, -3.785, 14.7], [-7.769, -8.829, 14.701], [-7.77, 1.261, 14.701], [-10.415, -4.309, 14.883], [-3.158, 0.727, 14.877], [-3.167, -4.31, 14.881], [-7.748, -1.345, 14.878], [-7.751, -6.389, 14.876], [-7.75, 3.702, 14.875], [-4.363, -0.195, 16.928], [-8.097, 0.08, 17.023], [-8.108, -4.965, 17.021], [-8.099, -10.015, 17.018], [-4.367, -5.217, 16.945], [-11.638, -5.162, 16.955], [-2.38, -0.261, 21.246], [-6.003, 2.334, 20.468], [-6.157, -2.619, 20.616], [-6.374, -7.512, 20.616], [-9.764, -0.109, 21.312], [-10.038, -4.968, 21.28], [-3.564, -1.973, 24.984], [-7.188, 0.55, 24.984], [-8.396, -3.654, 24.984], [-9.604, -7.858, 24.984], [-4.772, -6.177, 24.984], [-13.228, -5.336, 24.984], [-1.148, -1.132, 28.733], [-4.772, 1.39, 28.733], [-5.98, -2.814, 28.733], [-7.188, -7.018, 28.733], [-9.604, -0.291, 28.733], [-10.812, -4.495, 28.733]]}, "work_of_adhesion_is_capped": "The calculated work to part is larger than the metal's own work of cohesion, so the work of adhesion is the latter. The work to part is the interface's, and a margin of under about 0.1 J/m² doesn't settle which would break first.", "notes_on_the_results": {"warnings": ["The first layer's atoms have moved sideways against one another by 1.6 Å in rms, so that layer has turned or rearranged under the rest of the film, and the results are for that structure. In PET-MAD this placing takes 0.70 J/m² to part, against a median of 0.69 for all 16."]}, "run_times": ["search of a film's placings with PET-MAD (132 atoms): 210 s on 16 vCPUs (AMD EPYC).", "r²SCAN+rVV10 relaxation of a slab, 5 runs (24 to 132 atoms): 31 to 813 s each on 16 vCPUs (AMD EPYC, Intel Xeon).", "r²SCAN+rVV10 levels of a slab (132 atoms): 293 s on 16 vCPUs (Intel Xeon)."]}